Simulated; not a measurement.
{"formula": "Ca4PdPt3", "space_group": "P4/mmm", "property": "orbital make-up of the electronic states", "method": {"name": "r²SCAN, with Löwdin's projections of the states", "program": "our DFT code", "known_error": "In our tests on 61 crystals, our DFT code and VASP agreed within 0.05 eV on a centre and 1 point on a share nine times in ten, but another choice of orbitals often changes a share by 10 to 60% of itself, and typically moves a centre by 0.1 eV, or by 0.3 for an early metal's d and 0.7 for a metal's p."}, "notes": ["Our DFT code projects the states on free atoms' orbitals, made orthogonal by Löwdin's method, and our own script averages over energy, so counts and shares are approximate.", "A shell's centre is the mean energy of the middle 80% of its filled states, over all its element's atoms, and its marks are the means around their 10% and 90% points. Its count includes its share of the bonds, so a formally empty shell has one too.", "Energies are from the Fermi level, and states are counted down to −12 eV. A shell may have gaps between its marks, so its centre is a mean and needn't be a level. Weight in a distant band can pull a mark far out, and the centre too.", "Densities of states are of both spins, and are converged to about 5%, except beside narrow peaks and in dips. Those at the Fermi level are averaged over about 0.1 eV, so beside a steep edge they take in its tail.", "The rest of the states lies in shells that aren't named, such as most elements' outer s, or in no orbital, as between the atoms. Most metals' empty p shells aren't projected on, so their neighbours' counts and shares take in part of that weight.", "The empty d shell of Ca is projected on for the shares, and not for the counts.", "The d shell of Ca is wide enough to take in part of the neighbours' states, so its weight at the Fermi level can be too high.", "These states are calculated without spin–orbit coupling, which would split Pt 5d."], "values": {"filled_shells": {"Pd 4d": {"electrons_per_atom": 9.7, "centre_eV": -2.44, "lower_mark_eV": -3.3, "upper_mark_eV": -1.7}, "Pt 5d": {"electrons_per_atom": 9.5, "centre_eV": -2.5, "lower_mark_eV": -3.3, "upper_mark_eV": -1.6}}, "states_at_the_fermi_level_per_eV_per_atom": 0.2, "mean_states_per_eV_per_atom_in_ranges_from_the_fermi_level": {"−1.5 to 0 eV": 0.45, "−0.3 to 0 eV": 0.28, "0 to 0.3 eV": 0.16, "0 to 1.5 eV": 0.35}, "shares_at_the_fermi_level_percent": {"Ca 3d": 32, "Pt 5d": 22, "Pd 4d": 7, "the rest": 39}, "states_at_the_fermi_level_per_eV_per_atom_of_its_element": {"Ca 3d": 0.13, "Pd 4d": 0.12, "Pt 5d": 0.12}}, "structure": {"cell": {"a": 4.912, "c": 6.939}, "sites": [["Ca", "4i", 0, 0.5, 0.2533], ["Pd", "1a", 0, 0, 0], ["Pt", "1b", 0, 0, 0.5], ["Pt", "1c", 0.5, 0.5, 0], ["Pt", "1d", 0.5, 0.5, 0.5]], "relaxed_in": "r²SCAN", "starting_structure": "a calculated one from the Alexandria database"}, "ground_state": {"method": "r²SCAN", "program": "our DFT code", "energy_above_hull_meV_per_atom": 34, "magnetic_order": "none"}, "notes_on_the_results": {"notes": ["Within 1.5 eV of the Fermi level the density of states, per eV and atom and averaged over about 0.1 eV, is highest (0.66) at the lower end of that range. Within 1.5 eV of the Fermi level it is lowest (0.15) at +0.10 eV."]}, "run_times": {"this_property": ["Our DFT code, r²SCAN single point with density of states, 2 runs (8 atoms, 245 k-points, 1,960-point k-mesh for the density of states): 14 to 15 s each on 16 vCPUs (AMD EPYC).", "Of these, the runs added for the analysis of the shells (methods run: r²SCAN) used 3.7 vCPU-minutes.", "Of these, the runs added for the analysis of the Fermi level (methods run: r²SCAN) used 4.0 vCPU-minutes.", "A calculation may also rest on runs that weren't added for it."]}}